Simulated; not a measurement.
{"formula": "LiRhGeO4", "space_group": "Imma", "property": "relaxed structure and formation energy", "method": {"name": "r²SCAN", "program": "dft", "known_error": "On oxides and halides in our tests, it missed measured formation enthalpies by 0.07 eV per atom and volumes by 1% on average. Its competing phases and elements may have used any of our builds. Put on one zero, their energies agreed within 0.13 meV per atom in nine of ten, but about one magnetic run in fifty ended in another state."}, "notes": ["A learned potential took the relaxation's first steps, and DFT finished it. No distortion of lower symmetry was looked for, except any that an order of spins or orbitals brings, so the crystal may be unstable against one.", "The hull is built from a list of measured and predicted phases of these elements, in the same method. Most of those were relaxed by a learned potential and then loosely by DFT, which in a few left the potential's cell as it was.", "In our tests the cohesive energies of 22 transition metals missed by 0.4 eV per atom on average, and a compound carries its elements' errors in proportion.", "A label such as O1 counts that element's sites, in the structure's order.", "The formation energy is relative to bcc Li, fcc Rh, diamond Ge and O₂ molecules.", "Our list of phases has no other structure of this formula, so none was compared.", "The relaxed crystal is itself among the listed phases, one from the Materials Project.", "In our tests on compounds of Rh, Ir, Pd, Pt or Au with oxygen or a halogen, the gap in r²SCAN was typically 30 to 50% narrower than HSE06's, which may itself be too wide."], "structure": {"cell": {"a": 5.756, "b": 6.047, "c": 8.353}, "sites": [["Li", "4e", 0, 0.25, 0.6229], ["Rh", "4a", 0, 0, 0], ["Ge", "4c", 0.25, 0.25, 0.25], ["O", "8h", 0, 0.0354, 0.2441], ["O", "8i", 0.2343, 0.25, 0.0254]], "relaxed_in": "r²SCAN", "before_relaxation": {"source": "a calculated one from the Materials Project", "space_group": "Imma", "cell": {"a": 5.866, "b": 6.149, "c": 8.468}, "sites": [["Li", "4e", 0, 0.25, 0.6243], ["Rh", "4a", 0, 0, 0], ["Ge", "4c", 0.25, 0.25, 0.25], ["O", "8h", 0, 0.0346, 0.244], ["O", "8i", 0.2323, 0.25, 0.0246]]}}, "values": {"formation_energy_eV_per_atom": -1.681, "energy_above_hull_meV_per_atom": 0, "cohesive_energy_eV_per_atom": 4.86, "band_gap_eV": 2.11, "gap_is_direct": false, "least_direct_gap_eV": 2.13, "density_g_per_cm3": 5.63, "volume_Å3_per_atom": 10.38, "magnetic_order": "none", "dimensions_of_bonding": 3, "is_polar": false, "nearest_neighbours_Å": {"Ge–O": 1.88, "Li–O": 1.97, "Rh–O": 2.04}, "neighbours": {"Li": "4 O (2 at 1.97 and 2 at 2.05 Å) [LiO₄ tetrahedron, angles 102 to 114°]", "Rh": "6 O (4 at 2.04 and 2 at 2.05 Å) [RhO₆ octahedron, angles 80 to 100°]", "Ge": "6 O (2 at 1.88 and 4 at 1.94 Å) [GeO₆ octahedron, angles 84 to 96°]", "O1": "2 Ge at 1.94 Å, 1 Rh at 2.05 Å and 1 Li at 2.05 Å", "O2": "1 Ge at 1.88 Å, 1 Li at 1.97 Å and 2 Rh at 2.04 Å"}, "shortest_distances_of_other_pairs_Å": {"Ge–Ge": 2.88, "Rh–Ge": 2.95, "Rh–Rh": 3.02, "Li–Rh": 3.41, "Li–Ge": 3.43, "Li–Li": 3.58}, "lowest_mixture_of_other_formulas": [{"formula": "Li2GeO3", "space_group": "C2/c", "share_of_atoms": 0.429, "formation_energy_eV_per_atom": -2.133, "structure_is_by_analogy": true}, {"formula": "Rh2O3", "space_group": "Pbca", "share_of_atoms": 0.357, "formation_energy_eV_per_atom": -0.894, "structure_is_from": "the Materials Project"}, {"formula": "GeO2", "space_group": "P4_2/mnm", "share_of_atoms": 0.214, "formation_energy_eV_per_atom": -1.818, "structure_is_from": "the Materials Project"}], "energy_above_that_mixture_meV_per_atom": -58}, "measured": ["Measured on LiRhGeO4 (spinel): density 5.55 g/cm³ (X-ray density)."], "notes_on_the_results": {"notes": ["Through its 4 O, Li shares corners with 6 Rh and 6 Ge. Through its 6 O, Rh shares edges with 2 Rh and 4 Ge, and corners with 6 Li. Through its 6 O, Ge shares edges with 4 Rh and 2 Ge, and corners with 6 Li.", "The Li₂GeO₃ in the mixture lies 5 meV per atom below a measured form, which is in space group Cmc2_1 (COD 8103600).", "No moments survive from a start with parallel spins.", "The band gap is indirect, from a point near k = (0.52, 0.4, 0.38) to the zone-boundary point k = (0, 0, 1). The least direct gap lies at the zone-boundary point k = (0, 0, 1). Here k is in the reciprocal axes of the conventional cell."]}, "run_times": {"relaxation_and_ground_state": ["The learned potential PET-MAD, first guess at the structure, which DFT may not use (14 atoms): 10 s on 4 vCPUs (AMD EPYC).", "r²SCAN single point, 2 runs (14 atoms): 14 s (4×4×4 k-mesh, spin-polarised) and 16 s (288 k-points) on 4 vCPUs (Intel Xeon).", "r²SCAN relaxation (14 atoms, 4×4×4 k-mesh, 6 steps): 10 s on 4 vCPUs (Intel Xeon Platinum 8488C).", "r²SCAN single point with band energies, 3 runs (14 atoms, 4×4×4 k-mesh): from 7 s (bands at 26 k-points) to 11 s (bands at 46 k-points) on 4 vCPUs (AMD EPYC), summing to 28 s.", "Together these used 5.2 vCPU-minutes."]}}